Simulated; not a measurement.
{"material": "amorphous Al₄₃Sc₂₉Hf₂₈ oxide", "family": "amorphous high-κ oxides", "design": {"base": "Al", "second": "Sc", "second_percent": 29, "third": "Hf", "third_percent": 28, "fourth": null, "fourth_percent": 0, "nitrogen": 0}, "nominal_atomic_percent": {"Al": 16.29, "Hf": 10.61, "O": 62.12, "Sc": 10.98}, "method": "One cell of this glass, which learned potentials quenched from the melt and DFT then relaxed. One cell's values scatter about the glass's. Springs kept the hot anions from pairing. So fast a quench leaves more disorder than a real glass has, and the composition may really crystallise or unmix. VASP then calculated the cells in r²SCAN+rVV10 at one k-point, without spin. A cell counts as relaxed if no force is over 0.15 eV/Å. A learned potential proposes how the ions follow a strain or a field, and directions in which it slides are pinned. That can leave one cell's modulus a fifth too high. The moduli are Voigt's averages, an upper bound. Neighbours are counted within 1.32 times the cation's usual distance to its three nearest anions, and their means are over the cations. The mean bond length averages each kind of bond's median. The formation energy is from the elements' crystals and molecules, whose runs had their own cutoff and k-meshes, with no correction. The electrons' responses are plain r²SCAN's. The spectrum is of independent electrons on a finer mesh, with the empty bands raised by HSE06's shift. Tauc's line is fitted where α is 30,000 to 200,000 per cm, and no gap is given where it ends well below the cells' lowest transitions. The index is at 633 nm, from ε∞ in a finite field, with that spectrum's dispersion.", "check_against_measurements": {"summary": "Against measurements on dense films and bulk glasses of oxides and oxynitrides, this method's mean error, and its root-mean-square error in a change, were: density 1% low and 5% (45 cases); Young's modulus 18% low and 21% (29 cases); index 1% high and 3% (34 cases); dielectric constant κ 3% low and 37% (76 cases); Tauc gap 13% low and 23% (31 cases, and 1 with no value). Over amorphous materials of all sorts, they were 1% high and 2% for 50 bond lengths, and 1% high and 13% for 53 coordination numbers. No formation energy or thermal conductivity was compared.", "properties": {"density": {"bar": "met", "least_change_taken_as_resolved": "12%"}, "Young's modulus": {"bar": "missed, with an error in a change of 21% (23% among films), against a bar of 11% and 64% for predicting no change", "least_change_taken_as_resolved": "26%"}, "refractive index": {"bar": "missed, with an error in a change of 4.1% among films, against a bar of 3.5% and 19% for predicting no change", "least_change_taken_as_resolved": "7%"}, "dielectric constant κ": {"bar": "missed, with an error in a change of 37% (45% among films), against a bar of 15% and 90% for predicting no change", "least_change_taken_as_resolved": "57%"}, "Tauc gap": {"bar": "missed, with an error in a change of 23%, against a bar of 9% and 39% for predicting no change", "least_change_taken_as_resolved": "26%"}, "mean bond length": {"bar": "missed, with an error in a change of 2.7% among films, against a bar of 2% and 22% for predicting no change", "least_change_taken_as_resolved": "4%"}, "mean coordination number": {"bar": "missed, with an error in a change of 13% (15% among films), against a bar of 10% and 69% for predicting no change", "least_change_taken_as_resolved": "17%"}}}, "atoms_in_the_cell": {"Al": 17, "Hf": 11, "O": 64, "Sc": 11}, "density_g_per_cm3": 5.634, "youngs_modulus_gpa": 149.649, "mean_coordination": 5.641, "mean_bond_length_angstrom": 2.021, "formation_energy_ev_per_atom": -3.516, "static_dielectric_constant": 16.468, "refractive_index": 1.964, "tauc_gap_ev": 5.564, "bulk_modulus_gpa": 123.769, "shear_modulus_gpa": 57.624, "electronic_dielectric_constant": 3.758, "hse06_gap_between_levels_at_gamma_ev": 5.062, "failures": [], "structure_from_the_learned_potential": {"cubic_cell_side_angstrom": 10.516, "positions_angstrom": {"Al": [[1.522, 5.897, 5.462], [2.322, 8.044, 3.93], [10.022, 7.051, 6.902], [6.981, 0.489, 1.404], [2.461, 0.892, 7.824], [1.313, 2.632, 3.208], [0.178, 9.626, 8.651], [10.201, 3.497, 5.606], [2.423, 7.735, 7.992], [8.56, 1.826, 7.207], [4.489, 9.934, 2.598], [10.304, 5.55, 9.741], [7.573, 6.416, 10.357], [4.098, 1.706, 4.801], [7.956, 9.13, 10.279], [4.526, 7.037, 2.001], [7.003, 7.695, 2.12]], "Hf": [[2.625, 4.213, 7.678], [9.187, 1.701, 2.546], [4.792, 5.997, 9.521], [4.255, 2.266, 0.194], [9.838, 8.76, 2.735], [3.567, 4.439, 3.442], [7.199, 10.446, 4.631], [5.429, 1.784, 7.598], [2.072, 7.649, 0.555], [4.886, 6.587, 5.608], [8.466, 6.229, 4.515]], "O": [[6.565, 5.49, 5.347], [3.773, 0.077, 4.054], [5.005, 3.259, 4.327], [0.813, 8.932, 4.202], [3.339, 5.356, 5.842], [5.985, 2.3, 9.611], [1.609, 4.166, 2.405], [8.329, 7.865, 0.958], [4.783, 6.09, 3.502], [3.663, 8.924, 7.761], [10.272, 6.304, 5.295], [6.456, 9.989, 0.127], [3.856, 4.123, 9.707], [3.886, 0.313, 1.132], [0.834, 0.394, 9.781], [8.153, 7.075, 6.487], [5.489, 8.466, 2.363], [7.195, 7.801, 9.229], [8.981, 9.792, 9.104], [7.084, 2.816, 6.958], [8.699, 4.378, 5.869], [3.395, 6.019, 1.096], [9.853, 8.795, 7.077], [10.271, 3.185, 3.827], [0.976, 4.335, 9.364], [8.677, 10.381, 1.554], [1.293, 8.287, 9.261], [1.74, 2.437, 8.068], [0.793, 6.119, 0.586], [0.733, 1.12, 2.549], [8.235, 0.187, 6.478], [9.53, 6.108, 8.326], [2.95, 6.147, 8.629], [2.165, 2.331, 0.383], [4.331, 3.379, 7.279], [4.064, 7.911, 10.243], [5.959, 10.246, 7.903], [6.121, 0.227, 2.878], [9.84, 6.732, 2.869], [3.8, 0.926, 9.048], [5.74, 1.036, 5.533], [9.834, 2.96, 1.013], [8.971, 2.408, 8.855], [2.642, 2.66, 4.277], [7.417, 2.157, 1.367], [7.861, 8.064, 3.604], [1.371, 7.094, 6.792], [6.149, 6.464, 1.031], [6.259, 8.84, 5.636], [1.213, 10.311, 7.3], [3.576, 1.053, 6.474], [3.622, 8.116, 5.139], [10.056, 1.884, 6.262], [3.105, 8.347, 2.331], [0.793, 9.01, 1.338], [4.147, 3.502, 1.757], [1.121, 4.31, 6.199], [5.421, 6.341, 7.586], [9.225, 10.312, 4.012], [8.868, 5.222, 0.264], [6.772, 5.065, 9.383], [2.074, 6.285, 3.842], [7.874, 1.885, 4.06], [8.138, 4.721, 3.218]], "Sc": [[2.263, 4.437, 0.528], [1.762, 0.382, 1.011], [7.648, 8.911, 7.415], [4.476, 9.736, 6.046], [7.398, 5.366, 7.322], [0.382, 2.369, 9.618], [7.787, 3.266, 10.261], [10.382, 10.263, 5.753], [4.792, 9.652, 9.399], [9.938, 4.878, 2.161], [6.97, 3.502, 4.739]]}}, "structure_relaxed_by_dft": {"cubic_cell_side_angstrom": 10.512, "positions_angstrom": {"Al": [[1.529, 5.892, 5.476], [2.309, 8.026, 3.926], [10.013, 7.044, 6.902], [6.964, 0.504, 1.406], [2.461, 0.894, 7.82], [1.311, 2.624, 3.202], [0.184, 9.619, 8.628], [10.194, 3.492, 5.597], [2.429, 7.721, 7.994], [8.553, 1.809, 7.197], [4.478, 9.925, 2.591], [10.304, 5.551, 9.739], [7.588, 6.43, 10.349], [4.095, 1.705, 4.797], [7.977, 9.168, 10.297], [4.524, 7.03, 2.001], [7.0, 7.702, 2.12]], "Hf": [[2.629, 4.221, 7.674], [9.174, 1.713, 2.551], [4.803, 5.988, 9.531], [4.258, 2.277, 0.18], [9.834, 8.769, 2.719], [3.56, 4.442, 3.445], [7.191, 10.416, 4.629], [5.428, 1.777, 7.591], [2.075, 7.635, 0.552], [4.909, 6.616, 5.614], [8.465, 6.239, 4.516]], "O": [[6.563, 5.488, 5.345], [3.764, 0.079, 4.045], [4.998, 3.255, 4.339], [0.803, 8.921, 4.192], [3.341, 5.381, 5.867], [5.998, 2.299, 9.606], [1.611, 4.156, 2.405], [8.332, 7.869, 0.961], [4.779, 6.093, 3.51], [3.658, 8.923, 7.767], [10.271, 6.299, 5.294], [6.454, 10.002, 0.122], [3.855, 4.114, 9.704], [3.885, 0.304, 1.118], [0.848, 0.392, 9.755], [8.149, 7.071, 6.482], [5.482, 8.464, 2.358], [7.206, 7.821, 9.234], [8.987, 9.808, 9.093], [7.086, 2.799, 6.939], [8.698, 4.383, 5.868], [3.4, 6.002, 1.105], [9.849, 8.789, 7.073], [10.261, 3.176, 3.82], [0.976, 4.337, 9.35], [8.664, 10.374, 1.531], [1.3, 8.288, 9.259], [1.75, 2.44, 8.06], [0.797, 6.103, 0.594], [0.721, 1.122, 2.531], [8.22, 0.173, 6.464], [9.512, 6.113, 8.334], [2.957, 6.147, 8.653], [2.158, 2.327, 0.382], [4.338, 3.382, 7.287], [4.068, 7.906, 10.253], [5.956, 10.239, 7.896], [6.115, 0.223, 2.882], [9.816, 6.74, 2.869], [3.807, 0.934, 9.038], [5.73, 1.008, 5.526], [9.825, 2.97, 1.0], [8.964, 2.404, 8.84], [2.636, 2.652, 4.278], [7.409, 2.169, 1.385], [7.843, 8.089, 3.612], [1.359, 7.071, 6.816], [6.155, 6.463, 1.028], [6.217, 8.783, 5.641], [1.22, 10.306, 7.283], [3.583, 1.058, 6.475], [3.587, 8.111, 5.144], [10.042, 1.876, 6.246], [3.098, 8.335, 2.333], [0.792, 9.0, 1.328], [4.146, 3.49, 1.759], [1.121, 4.297, 6.191], [5.431, 6.346, 7.593], [9.212, 10.315, 3.995], [8.871, 5.232, 0.267], [6.777, 5.07, 9.383], [2.07, 6.265, 3.845], [7.863, 1.87, 4.07], [8.144, 4.715, 3.224]], "Sc": [[2.261, 4.426, 0.523], [1.763, 0.38, 1.003], [7.631, 8.898, 7.43], [4.454, 9.726, 6.041], [7.395, 5.353, 7.32], [0.387, 2.367, 9.598], [7.792, 3.267, 10.259], [10.376, 10.261, 5.737], [4.793, 9.645, 9.4], [9.941, 4.888, 2.157], [6.968, 3.509, 4.718]]}}, "run_times": ["melt and quench on the learned potential PET-MAD-S 1.6 (with VASP's single points, to correct its pressure), 6 runs (98 to 103 atoms): 6,116 to 10,723 s each on 4 vCPUs (AMD EPYC).", "r²SCAN+rVV10 relaxation in VASP, 6 runs (98 to 103 atoms): 355 to 1,114 s each on 16 vCPUs (AMD EPYC, Intel Xeon).", "r²SCAN response to a field in VASP, 4 runs (103 atoms): 1,200 to 1,422 s each on 16 vCPUs (AMD EPYC, Intel Xeon).", "r²SCAN+rVV10 force constants in VASP, 4 runs (103 atoms): 519 to 1,603 s each on 16 vCPUs (AMD EPYC, Intel Xeon).", "r²SCAN+rVV10 elastic constants in VASP, 6 runs (98 to 103 atoms): 1,021 to 2,750 s each on 16 vCPUs (AMD EPYC, Intel Xeon).", "HSE06 levels in VASP, 4 runs (103 atoms): 141 to 280 s each on 16 vCPUs (AMD EPYC, Intel Xeon).", "r²SCAN optical spectrum in VASP, 4 runs (103 atoms): 685 to 871 s each on 16 vCPUs (AMD EPYC, Intel Xeon)."]}